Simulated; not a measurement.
{"formula": "BaZnPF", "space_group": "P4/nmm", "property": "vacancy", "of": {"defect": "F vacancy", "charge": 0}, "method": {"name": "r²SCAN supercell, relaxed in a fixed cell", "program": "dft", "known_error": "In 25 pure metals the vacancy's energy was 0.3 eV from the measured one on average and up to 1.1 eV off, and five vacancies other than O's in compounds with a gap were 0.2 to 1.1 eV too low; no alloy or metallic compound was checked, and of magnetic compounds only two oxides, whose O vacancies were 0.3 and 0.9 eV too high."}, "notes": ["It is in a supercell of 64 atoms that repeats every 11.7 Å.", "In the compound the chemical potential of F is at most its element's, and wherever it is lower, the vacancy costs less by as much.", "This functional tends to spread electrons that may really be localised, with a distortion and a deep level, and no starting structure was made to localise a single one.", "Only the neutral defect was calculated, though in a crystal with a gap a charged one may cost less."], "caution": "Some of these results are doubtful; see the notes after them.", "structure": {"origin_choice": 2, "cell": {"a": 4.141, "c": 9.497}, "sites": [["Ba", "2c", 0.25, 0.25, 0.3312], ["Zn", "2a", 0.75, 0.25, 0], ["P", "2c", 0.25, 0.25, 0.8531], ["F", "2b", 0.75, 0.25, 0.5]], "relaxed_in": "r²SCAN", "starting_structure": "a measured one from the Crystallography Open Database"}, "values": {"formation_energy_with_its_atom_put_in_its_element_eV": 5.78, "the_same_with_no_atom_moved_eV": 6.24, "element_as": "F₂ molecules", "change_of_net_moment_muB": null}, "ground_state": {"method": "r²SCAN", "program": "dft", "energy_above_hull_meV_per_atom": 0, "magnetic_order": "none"}, "notes_on_the_results": {"notes": ["Relaxing moves the nearest atoms: 4 Ba by 0.17 Å outwards; 4 F by 0.17 Å inwards.", "It has no moment in this cell, where both spins share an odd number of electrons equally, though a lone vacancy would have at least one unpaired. The crystal's gap in r²SCAN is 0.72 eV, and the vacancy leaves 1.0 electrons in the conduction band or near it. Electrons or holes crowd the band of so small a cell, and an estimate of that, 0.35 eV, has been taken off the energy. Even so, the vacancy's energy can lie 0.5 eV from a lone one's.", "A learned potential (PET-OMat) gave DFT its first guess, and found no other low minimum by pushing the atoms around this vacancy.", "The remaining notes are on the crystal's structure and ground state.", "At its size, the gap in r²SCAN is typically 20 to 40% too narrow, by our tests, and can be under half the real one."]}, "run_times": {"this_property": ["The learned potential PET-OMat, relaxations of a supercell with a vacancy (63 atoms, 1 defect position): 29 s on 16 vCPUs (Intel Xeon).", "r²SCAN relaxation in a fixed cell, 2 runs (2×2×2 k-mesh, 4 steps): 15 s (63 atoms) and 16 s (64 atoms) on 16 vCPUs (AMD EPYC).", "r²SCAN single point, 3 runs (63 atoms): from 31 s to 34 s (both of those: 2×2×2 k-mesh, spin-polarised) on 16 vCPUs (AMD EPYC), summing to 98 s.", "r²SCAN single point, 2 runs: 8 s (8 atoms, 64 k-points) and 31 s (63 atoms, 2×2×2 k-mesh) on 4 vCPUs (AMD EPYC).", "Together these used 45 vCPU-minutes.", "Its runs, timed or not, include those on the perfect crystal, but not any shared ones behind its element's energy."]}}